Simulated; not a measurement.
{"formula": "Sr5LaTe6", "space_group": "C2/m", "property": "electric field gradients and quadrupole couplings", "method": {"name": "r²SCAN+rVV10", "program": "dft", "known_error": "In our tests on 74 crystals, 83 quadrupole couplings of various elements lay typically 10% from the measured ones, and within 25% four times in five, though small ones can be far off."}, "notes": ["Spin–orbit coupling is left out, which can move the gradients at and beside Te. In our tests it moved some heavy elements' by next to nothing, and Bi's in Bi₂Se₃ by over half."], "caution": "Some of these results are doubtful; see the notes after them.", "values": {"sites": null}, "structure": {"cell": {"a": 8.101, "b": 14.026, "c": 8.103, "beta": 109.47}, "sites": [["Sr", "2a", 0, 0, 0], ["Sr", "4g", 0, 0.3319, 0], ["Sr", "4h", 0, 0.1663, 0.5], ["La", "2d", 0, 0.5, 0.5], ["Te", "4i", 0.254, 0, 0.7481], ["Te", "8j", 0.2467, 0.3356, 0.7471]], "relaxed_in": "r²SCAN+rVV10", "starting_structure": "a calculated one from the Alexandria database"}, "ground_state": {"method": "r²SCAN+rVV10", "program": "dft", "energy_above_hull_meV_per_atom": 28, "magnetic_order": "none"}, "notes_on_the_results": {"notes": ["The gradients are for atoms at rest. Vzz is the tensor's principal value of largest size, in 10²¹ V/m², and η its asymmetry. C_Q is the size of eQVzz/h, for ¹³⁹La, which has spin 7/2 and Q = +206 mb (Stone, IAEA, INDC(NDS)-0833, 2021). A site's number counts its element's sites in the structure's order. None is given as a value, since a gradient at La didn't settle.", "The gradient at La didn't settle, since its Vzz of about +0.15 changes by 0.06 on a coarser mesh of k-points.", "Vzz at other sites: Sr1 +1.10, Sr2 −0.52, Sr3 +0.13, Te1 +1.36, Te2 +1.28.", "At another element's site that isn't called unsure, a coarser mesh of k-points may change the gradient by up to a quarter, or by 0.04 × 10²¹ V/m² where it is small.", "The remaining notes are on the crystal's structure and ground state.", "The ground state's Fermi level lies about 0.6 eV above a gap of about 1.8 eV, with 1 electron between them for every 12 atoms."]}, "run_times": {"this_property": ["r²SCAN+rVV10 single point with electric field gradients, 2 runs (12 atoms): 20 s (6×6×6 k-mesh) and 38 s (8×8×8 k-mesh) on 16 vCPUs (AMD EPYC)."]}}